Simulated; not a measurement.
{"formula": "AgTi4(PO4)6", "space_group": "P-1", "property": "surface energy and band edges", "of": {"face": "(0 0 1)", "termination": "Ti (out of TiO2), with 2 O (out of TiO2) at 0.94 Å and O at 1.09 Å beneath it as cut"}, "method": {"name": "r²SCAN on a slab, with HSE06 for the band edges that are marked so", "program": "dft", "known_error": "Magnets with a gap are untested, and on ten faces of other crystals ionisation energies were on average 0.8 eV too low in r²SCAN and 0.4 eV off in HSE06, and up to 1.7 and 1.1 too low."}, "notes": ["The slab was started in the crystal's magnetic order, and no other was tried at the face.", "The band edges are the crystal's own, and leave out the face's states in the gap.", "The moments are sizes, for each element's outermost atoms, however deep those lie. Each is within a sphere whose radius is about 0.4 of its atom's shortest bond, so a change in that bond at the face changes the value by that alone.", "The cut isn't flat, but goes round some atoms.", "The cut breaks 9.6 Ti–O (1.95 to 2.06 Å) bonds per nm², for the two new faces together.", "The slab's atoms weren't shaken in DFT, so any distortion that orders the orbitals at the face may have been missed. In our tests with a U on six faces whose ions have a choice of orbitals, shaking lowered two surface energies, by 12 and 23%.", "The slab is bare and stoichiometric. A learned potential (PET-OMat) chose its cut and starting positions, from which r²SCAN relaxed it, with its middle held. A reconstruction may have been missed.", "The remaining notes are on the crystal's structure and ground state.", "r²SCAN can choose the wrong magnetic order, or give one to a crystal that really has none."], "caution": "Some of these results are doubtful; see the notes after them.", "values": {"surface_energy_J_per_m2": 0.76, "ionisation_energy_eV": 8.49, "electron_affinity_eV": 8.25, "ionisation_energy_hse06_eV": 9.38, "electron_affinity_hse06_eV": 8.18, "filled_surface_states_above_valence_top_eV": 0.28, "tensile_surface_stress_averaged_over_directions_N_per_m": -0.8, "outer_atoms_move_out_from_slab_middle_A": {"Ti": -1.67}, "moment_within_spheres_of_topmost_atoms_μB": {"Ag": 0.49}, "their_moment_within_spheres_in_the_crystal_μB": {"Ag": 0.44}}, "structure": {"cell": {"a": 8.446, "b": 8.483, "c": 8.655, "alpha": 89.54, "beta": 61.2, "gamma": 60.25}, "sites": [["Ag", "1a", 0, 0, 0], ["Ti", "2i", 0.2789, 0.3641, 0.0812], ["Ti", "2i", 0.2954, 0.8526, 0.5582], ["P", "2i", 0.2189, 0.5341, 0.7525], ["P", "2i", 0.2191, 0.7535, 0.2336], ["P", "2i", 0.4932, 0.969, 0.7554], ["O", "2i", 0.0108, 0.914, 0.2444], ["O", "2i", 0.0247, 0.5317, 0.7894], ["O", "2i", 0.1827, 0.7237, 0.721], ["O", "2i", 0.2074, 0.8168, 0.4069], ["O", "2i", 0.2242, 0.5715, 0.2345], ["O", "2i", 0.2499, 0.5148, 0.9122], ["O", "2i", 0.3359, 0.1962, 0.2228], ["O", "2i", 0.3428, 0.9156, 0.7528], ["O", "2i", 0.3469, 0.1541, 0.9102], ["O", "2i", 0.3792, 0.0079, 0.4326], ["O", "2i", 0.4108, 0.7325, 0.0594], ["O", "2i", 0.4244, 0.3687, 0.576]], "relaxed_in": "r²SCAN", "starting_structure": "a guess, made by putting other elements into another crystal's structure, and relaxing or resizing it with learned potentials", "slab": {"atoms": 105, "thickness_A": 21.7, "surface_cell": {"a": 8.45, "b": 8.48, "gamma": 60.3}}}, "ground_state": {"method": "r²SCAN", "program": "dft", "energy_above_hull_meV_per_atom": 12, "magnetic_order": "ferromagnetic", "kind_of_order_is_decided_in_this_method": false}, "notes_on_the_results": {"notes": ["Relaxing moves Ti atoms by up to 1.7 Å, so the values are of a face that has rearranged, and may no longer end as it was cut.", "The surface stress isn't converged with thickness: a thinner slab gives -1.1 N/m.", "The remaining notes are on the crystal's structure and ground state.", "The crystal's relaxation began in space group R-3 with 35 atoms in the primitive cell, and didn't keep that symmetry.", "Without a U, the gap in r²SCAN of a compound with moments on an open d shell can be several times too narrow."]}, "run_times": {"this_property": ["The learned potential PET-OMat, first guess at the structure, which DFT may not use (35 atoms): 15 s on 4 vCPUs (AMD EPYC).", "The learned potential PET-OMat, screening and relaxations of candidate slabs, 4 runs: from 3.7 min (at most 96 atoms, 1 face) to 17 min (at most 200 atoms, 9 faces) on 16 vCPUs, summing to 33 min.", "r²SCAN relaxation in a fixed cell, 9 runs (spin-polarised, cell with vacuum): from 1.8 min (70 atoms, 9 k-points, 8 steps) to 13 min (105 atoms, 25 k-points, 8 steps) on 16 vCPUs, summing to 54 min.", "r²SCAN single point, 19 runs (spin-polarised): from 24 s (35 atoms, 96 k-points) to 19 min (105 atoms, 49 k-points, cell with vacuum) on 16 vCPUs (AMD EPYC), summing to 1.9 h.", "r²SCAN single point with band energies, 4 runs (spin-polarised): from 14 s (35 atoms, 3×3×3 k-mesh, bands at 1 k-point) to 13 min (105 atoms, 49 k-points, bands at 20 k-points, cell with vacuum) on 16 vCPUs (AMD EPYC), summing to 23 min.", "HSE06 single point with band energies (35 atoms, 3×3×3 k-mesh, bands at 4 k-points, spin-polarised): 67 s on 32 vCPUs (AMD EPYC).", "HSE06 single point, 3 runs (70 atoms, 9 k-points, spin-polarised, cell with vacuum): 11 to 14 min each on 16 vCPUs, summing to 37 min.", "Together these used 69 vCPU-hours.", "These runs were for 3 cuts of its faces together."]}}